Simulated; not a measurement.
{"formula": "La2Se3", "space_group": "Pnma", "property": "phonon spectrum", "method": {"name": "harmonic phonons by finite displacements in r²SCAN+rVV10", "program": "The DFT code for the forces and phonopy 4.13 for the interpolation, with our own scripts for the force constants and sums", "known_error": "In our tests of r²SCAN on insulators without moments, the highest optical frequency at Γ, without any longitudinal shift, was typically 1.3% from the measured one (91 crystals) and the entropy at 298 K 1.2% (62), with nine in ten within about 6 and 4%, but one soft polar mode was 30% too low."}, "notes": ["The force constants are from frozen waves at 8 distinct wavevectors, on a superlattice that is at least 8 Å across.", "The LO–TO splitting is from Born charges and ε∞ found by perturbation theory with r²SCAN.", "The optical frequencies at Γ are without the shift of the longitudinal modes.", "On a superlattice under 10 Å across the displacements may be off by 5% or more, since it has few of the long waves on which they rest.", "The sums over the modes are given whether or not the crystal survives to each temperature, and leave out anharmonicity and thermal expansion.", "An instability between the calculated wavevectors could be missed, as could a weak one to a uniform strain.", "The Debye temperature is that of a Debye spectrum with the same mean frequency, and can lie far from the usual one, which rests on the sound waves.", "The dispersion's lines are in the reciprocal axes of the conventional cell, and run from Γ up to the wave that doubles the primitive cell. A point with * is interpolated, which is least sure for the lowest branches, and can make a real mode imaginary. At ζ = 0 the longitudinal modes have their shift for that direction. On a superlattice under 10 Å across, a low mode with * can be off by half or more, as one was in our test of HfVGe.", "Wavevectors q are in the reciprocal axes of the conventional cell."], "caution": "The crystal's structure or ground state is in some doubt; see the notes after the results.", "structure": {"cell": {"a": 11.632, "b": 4.265, "c": 11.305}, "sites": [["La", "4c", 0.0091, 0.25, 0.1862], ["La", "4c", 0.1917, 0.25, 0.5059], ["Se", "4c", 0.1213, 0.25, 0.9439], ["Se", "4c", 0.2709, 0.25, 0.2016], ["Se", "4c", 0.4526, 0.25, 0.8738]], "relaxed_in": "r²SCAN+rVV10", "starting_structure": "a calculated one from the Alexandria database"}, "values": {"has_imaginary_modes": false, "highest_frequency_cm-1": 216, "optical_frequencies_at_gamma_cm-1": [48, 54, 55, 63, 66, 66, 68, 68, 72, 72, 74, 80, 86, 88, 96, 98, 104, 104, 106, 107, 107, 108, 108, 113, 117, 117, 122, 123, 128, 130, 131, 139, 140, 140, 141, 142, 144, 145, 146, 148, 148, 149, 151, 152, 153, 155, 155, 159, 163, 172, 174, 185, 186, 187, 189, 196, 199], "highest_longitudinal_frequency_at_gamma_cm-1": 216, "frequencies_at_zone_boundary_cm-1": {"q = (1/2, 0, 0)": [32, 32, 33, 33, 57, 57, 62, 62, 65, 65, 66, 66, 72, 72, 80, 80, 91, 91, 100, 100, 105, 105, 107, 107, 114, 114, 116, 116, 119, 119, 129, 129, 133, 133, 136, 136, 138, 138, 143, 143, 148, 148, 149, 149, 150, 150, 155, 155, 156, 156, 164, 164, 172, 172, 190, 190, 196, 196, 209, 209], "q = (0, 0, 1/2)": [36, 36, 37, 37, 52, 52, 57, 57, 63, 63, 69, 69, 69, 69, 83, 83, 93, 93, 98, 98, 102, 102, 106, 106, 115, 115, 119, 119, 122, 122, 130, 130, 136, 136, 136, 136, 139, 139, 143, 143, 144, 144, 150, 150, 154, 154, 154, 154, 156, 156, 165, 165, 177, 177, 182, 182, 194, 194, 205, 205], "q = (1/2, 0, 1/2)": [37, 37, 42, 42, 46, 46, 48, 48, 72, 72, 78, 78, 80, 80, 80, 80, 87, 87, 92, 92, 104, 104, 104, 104, 110, 110, 112, 112, 124, 124, 132, 132, 138, 138, 140, 140, 140, 140, 141, 141, 148, 148, 150, 150, 151, 151, 154, 154, 156, 156, 160, 160, 177, 177, 177, 177, 204, 204, 205, 205], "q = (0, 1/2, 0)": [62, 62, 67, 67, 73, 73, 78, 78, 83, 83, 85, 85, 90, 90, 97, 97, 104, 104, 105, 105, 109, 109, 111, 111, 115, 115, 120, 120, 126, 126, 126, 126, 134, 134, 136, 136, 137, 137, 140, 140, 146, 146, 148, 148, 154, 154, 154, 154, 160, 160, 165, 165, 166, 166, 174, 174, 182, 182, 183, 183], "q = (1/2, 1/2, 0)": [65, 65, 65, 65, 80, 80, 80, 80, 84, 84, 84, 84, 88, 88, 88, 88, 105, 105, 105, 105, 111, 111, 111, 111, 116, 116, 116, 116, 128, 128, 128, 128, 132, 132, 132, 132, 143, 143, 143, 143, 146, 146, 146, 146, 153, 153, 153, 153, 162, 162, 162, 162, 168, 168, 168, 168, 185, 185, 185, 185], "q = (0, 1/2, 1/2)": [66, 66, 67, 67, 74, 74, 77, 77, 82, 82, 88, 88, 89, 89, 92, 92, 103, 103, 106, 106, 108, 108, 113, 113, 117, 117, 123, 123, 123, 123, 125, 125, 132, 132, 136, 136, 138, 138, 142, 142, 144, 144, 146, 146, 153, 153, 160, 160, 162, 162, 165, 165, 169, 169, 170, 170, 182, 182, 183, 183], "q = (1/2, 1/2, 1/2)": [69, 69, 69, 69, 78, 78, 78, 78, 86, 86, 86, 86, 88, 88, 88, 88, 106, 106, 106, 106, 110, 110, 110, 110, 115, 115, 115, 115, 128, 128, 128, 128, 131, 131, 131, 131, 137, 137, 137, 137, 149, 149, 149, 149, 157, 157, 157, 157, 163, 163, 163, 163, 168, 168, 168, 168, 183, 183, 183, 183]}, "dispersion_cm-1": {"(ζ, 0, 0)": {"ζ = 0": [0, 0, 0, 48, 55, 55, 63, 66, 66, 68, 69, 72, 72, 74, 80, 86, 89, 96, 98, 104, 104, 106, 107, 107, 108, 109, 113, 117, 117, 122, 123, 128, 130, 131, 139, 140, 141, 142, 144, 145, 145, 146, 148, 148, 151, 152, 153, 155, 155, 159, 161, 172, 174, 185, 186, 187, 187, 196, 199, 216], "ζ = 1/4*": [17, 17, 31, 46, 47, 50, 64, 67, 67, 67, 71, 72, 74, 74, 77, 84, 87, 95, 98, 101, 103, 105, 107, 107, 111, 113, 114, 117, 120, 123, 125, 126, 131, 133, 136, 137, 140, 143, 144, 145, 146, 146, 148, 149, 150, 152, 154, 154, 155, 161, 161, 163, 177, 178, 183, 192, 193, 196, 201, 214], "ζ = 1/2": [32, 32, 33, 33, 57, 57, 62, 62, 65, 65, 66, 66, 72, 72, 80, 80, 91, 91, 100, 100, 105, 105, 107, 107, 114, 114, 116, 116, 119, 119, 129, 129, 133, 133, 136, 136, 138, 138, 143, 143, 148, 148, 149, 149, 150, 150, 155, 155, 156, 156, 164, 164, 172, 172, 190, 190, 196, 196, 209, 209]}, "(0, ζ, 0)": {"ζ = 0": [0, 0, 0, 48, 54, 55, 63, 66, 66, 68, 69, 72, 72, 74, 80, 86, 88, 96, 98, 104, 104, 106, 107, 108, 109, 113, 114, 117, 117, 122, 123, 128, 130, 131, 139, 140, 140, 141, 142, 144, 145, 146, 148, 148, 149, 152, 153, 155, 155, 159, 163, 172, 174, 185, 186, 187, 189, 196, 199, 214], "ζ = 1/4*": [46, 47, 54, 57, 67, 72, 74, 77, 79, 80, 81, 82, 86, 91, 91, 94, 95, 95, 100, 105, 108, 109, 109, 112, 114, 115, 116, 120, 123, 124, 126, 129, 130, 131, 132, 133, 136, 136, 137, 140, 140, 146, 147, 148, 154, 154, 160, 160, 161, 161, 165, 166, 171, 172, 173, 176, 181, 185, 187, 206], "ζ = 1/2": [62, 62, 67, 67, 73, 73, 78, 78, 83, 83, 85, 85, 90, 90, 97, 97, 104, 104, 105, 105, 109, 109, 111, 111, 115, 115, 120, 120, 126, 126, 126, 126, 134, 134, 136, 136, 137, 137, 140, 140, 146, 146, 148, 148, 154, 154, 154, 154, 160, 160, 165, 165, 166, 166, 174, 174, 182, 182, 183, 183]}, "(0, 0, ζ)": {"ζ = 0": [0, 0, 0, 48, 54, 55, 63, 66, 66, 68, 69, 72, 72, 74, 80, 86, 88, 96, 98, 104, 105, 106, 107, 107, 108, 109, 113, 117, 122, 123, 126, 130, 131, 137, 139, 140, 140, 141, 142, 144, 145, 146, 148, 148, 149, 151, 153, 155, 155, 159, 163, 172, 174, 181, 185, 187, 189, 193, 199, 209], "ζ = 1/4*": [18, 19, 27, 50, 52, 55, 57, 58, 65, 66, 71, 71, 72, 78, 79, 85, 88, 93, 98, 99, 104, 105, 106, 107, 112, 113, 116, 118, 121, 123, 128, 132, 134, 134, 136, 140, 140, 142, 143, 144, 144, 145, 149, 149, 150, 151, 153, 155, 156, 158, 165, 170, 174, 180, 184, 184, 192, 194, 201, 208], "ζ = 1/2": [36, 36, 37, 37, 52, 52, 57, 57, 63, 63, 69, 69, 69, 69, 83, 83, 93, 93, 98, 98, 102, 102, 106, 106, 115, 115, 119, 119, 122, 122, 130, 130, 136, 136, 136, 136, 139, 139, 143, 143, 144, 144, 150, 150, 154, 154, 154, 154, 156, 156, 165, 165, 177, 177, 182, 182, 194, 194, 205, 205]}}, "density_of_states": {"bin_width_cm-1": 20, "percent_of_modes": [0, 1, 5, 11, 13, 16, 18, 18, 10, 7, 1]}, "mean_frequency_cm-1": 122, "mean_frequency_by_element_cm-1": {"La": 110, "Se": 131}, "debye_temperature_of_the_mean_frequency_K": 235, "widest_gap_cm-1": 0, "zero_point_energy_meV_per_atom": 22.8, "vibrational_free_energy_meV_per_atom": {"50 K": 22, "100 K": 17, "200 K": -8, "298 K": -44, "600 K": -199, "1000 K": -465}, "vibrational_entropy_J_per_K_mol_atoms": {"50 K": 5.1, "100 K": 15.6, "200 K": 30.6, "298 K": 40.0, "600 K": 57.2, "1000 K": 69.9}, "isochoric_heat_capacity_J_per_K_mol_atoms": {"50 K": 10.4, "100 K": 19.2, "200 K": 23.3, "298 K": 24.2, "600 K": 24.7, "1000 K": 24.9}, "isochoric_specific_heat_at_298_K_J_per_g_K": 0.235, "mean_on_site_force_constant_N_per_m": {"La": 111, "Se": 86}, "rms_displacement_along_one_axis_at_298_K_Å": {"La": 0.086, "Se": 0.092}, "rms_displacement_along_one_axis_at_0_K_Å": {"La": 0.036, "Se": 0.043}, "rms_displacement_by_axis_at_298_K_Å": {"La": {"a": 0.084, "b": 0.08, "c": 0.094}, "Se": {"a": 0.089, "b": 0.093, "c": 0.094}}}, "measured": ["Measured on La2Se3 (Th3P4 type, I-43d): Debye temperature 240 K (calorimetric, from heat capacity at 70 K).", "Measured on La2Se3 (Th3P4 type, I-43d): Debye temperature 240 K (calorimetric, from lattice specific heat at 70 K).", "Measured on La2Se3 (Th3P4-defect structure, I-43d): Debye temperature 347 K.", "Measured on La2Se3 (I-43d): heat capacity 125.6 J/(mol K) (298.15 K, low-temperature calorimetry).", "Measured on La2Se3 (cubic, I-43d): standard entropy 202.2 J/(mol K) (298 K).", "Measured on La2Se3 (I-43d): standard entropy 202.2 J/(mol K) (298.15 K, low-temperature calorimetry)."], "ground_state": {"method": "r²SCAN+rVV10", "program": "dft", "energy_above_hull_meV_per_atom": 0, "magnetic_order": "none"}, "notes_on_the_results": {"notes": ["The zone's boundary is listed only where a wave doubles the cell. The softest mode there has 55% of its kinetic energy on La and 45% on Se, and moves the atoms mostly along b.", "The spectrum has no gap wider than 6 cm⁻¹.", "The remaining notes are on the crystal's structure and ground state.", "Learned potentials relaxed some other structures of this formula and put them higher, and DFT didn't calculate them, so one may still be lower.", "At its size, the gap in r²SCAN+rVV10 is typically 20 to 40% too narrow, by our tests, and can be under half the real one."]}, "run_times": {"this_property": ["r²SCAN+rVV10 single point, 83 runs: from 25 s (20 atoms, 96 k-points) to 3.8 min (40 atoms, 48 k-points) on 16 vCPUs, summing to 2.4 h.", "r²SCAN DFPT permittivity and Born charges with their ground state (20 atoms, 40 k-points, further k-points of its own for the field's response): 66 s on 16 vCPUs (AMD EPYC).", "phonopy, phonon spectrum and thermal properties from given force constants (20 atoms): 3 s on 4 vCPUs (AMD EPYC).", "phonopy, phonon density of states from given force constants (20 atoms): 1 s on 4 vCPUs (AMD EPYC).", "phonopy, phonon dispersion from given force constants (20 atoms): 1 s on 4 vCPUs (AMD EPYC).", "Together these used 39 vCPU-hours."]}}